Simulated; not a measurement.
{"formula": "BaPtCuBi2", "space_group": "P2_1/m", "property": "Bader charges", "method": {"name": "r²SCAN+rVV10, with Bader's analysis of the density", "program": "our DFT code", "known_error": "In our tests on over 100 crystals, our DFT code's and VASP's mean charges of an element differed by 0.01 e in the median, and by about 0.3 e at most, in perchlorates, where our DFT code's match a calculation with all the electrons."}, "notes": ["Sites are numbered by element in the order of the structure's list, and are given only where an element's atoms differ by 0.05 e or more.", "A Bader charge is not an oxidation state: in a salt it's usually smaller, and in an alloy it also counts how the atoms share the space.", "Our own script averages the atoms' charges, and gives any maximum of the density on a bond between two like atoms of a non-metal or metalloid to those atoms.", "Electrons between the atoms, as in an electride, count as an atom's unless the density has a maximum there.", "The values leave out spin–orbit coupling."], "values": {"mean_charges_e": {"Ba": 1.29, "Pt": -1.09, "Cu": -0.14, "Bi": -0.03}, "charges_of_unlike_sites_e": {"Bi1": -0.38, "Bi2": 0.31}, "mean_basin_volumes_Å3": {"Ba": 26.8, "Pt": 27.0, "Cu": 17.9, "Bi": 28.1}}, "structure": {"cell": {"a": 4.864, "b": 4.772, "c": 11.034, "beta": 91.35}, "sites": [["Ba", "2e", 0.2354, 0.25, 0.243], ["Pt", "2e", 0.2516, 0.25, 0.6282], ["Cu", "2e", 0.8146, 0.25, 0.9993], ["Bi", "2e", 0.295, 0.25, 0.8789], ["Bi", "2e", 0.7475, 0.25, 0.5016]], "relaxed_in": "r²SCAN+rVV10", "starting_structure": "a calculated one from the Open Quantum Materials Database"}, "ground_state": {"method": "r²SCAN+rVV10", "program": "our DFT code", "energy_above_hull_meV_per_atom": 50, "magnetic_order": "none"}, "run_times": {"this_property": ["Our DFT code, r²SCAN+rVV10 single point with Bader charges (10 atoms, 360 k-points): 24 s on 16 vCPUs (AMD EPYC)."]}}